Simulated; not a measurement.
{"formula": "BaAg2SiSe3S", "space_group": "Cm", "property": "band gap", "method": {"name": "HSE06, without phonons or spin–orbit coupling, but for the values that name the coupling", "program": "dft", "known_error": "In our tests on 80 compounds of Cu or Ag, HSE06 missed the measured gap by 0.35 eV on average, and was usually too narrow."}, "notes": ["Coordinates of k are in the reciprocal axes of the conventional cell."], "values": {"band_gap_eV": 1.4, "gap_type": "indirect", "valence_top_at": "zone-boundary point k = (1, 0, −0.5)", "conduction_bottom_at": "Γ", "least_direct_gap_eV": 2.02, "least_direct_gap_at": "zone-boundary point k = (1, 0, −0.5)", "band_gap_with_spin_orbit_eV": 1.4}, "structure": {"cell": {"a": 8.171, "b": 9.932, "c": 6.347, "beta": 129.27}, "sites": [["Ag", "4b", 0, 0.2435, 0], ["Ba", "2a", 0.4861, 0, 0.4889], ["Si", "2a", -0.0059, 0, 0.513], ["Se", "2a", 0.6525, 0, 0.1233], ["Se", "4b", 0.1473, 0.1893, 0.5059], ["S", "2a", 0.0221, 0, 0.8692]], "relaxed_in": "r²SCAN+rVV10", "starting_structure": "a calculated one from the Open Quantum Materials Database"}, "ground_state": {"method": "r²SCAN+rVV10", "program": "dft", "energy_above_hull_meV_per_atom": 11, "band_gap_eV": 0.85, "magnetic_order": "none"}, "notes_on_the_results": {"notes": ["Spin–orbit coupling doesn't change the gap in r²SCAN on this structure, and so is taken not to change HSE06's."]}, "run_times": {"this_property": ["HSE06 single point with band energies (8 atoms, 90 k-points, bands at 1 k-point): 27 s on 16 vCPUs (AMD EPYC).", "r²SCAN single point, 2 runs (8 atoms): 12 s (60 k-points) and 24 s (192 k-points) on 4 vCPUs (AMD EPYC).", "r²SCAN single point with band energies (8 atoms, 5×5×5 k-mesh, bands at 203 k-points): 20 s on 16 vCPUs (AMD EPYC).", "r²SCAN single point with band energies, 2 runs (8 atoms, 5×5×5 k-mesh): 20 s (bands at 11 k-points) and 27 s (bands at 32 k-points) on 4 vCPUs (AMD EPYC).", "r²SCAN+SOC single point with band energies (8 atoms, 72 k-points, with a search for the band edges over many further k-points): 34 s on 16 vCPUs (AMD EPYC).", "Together these used 27 vCPU-minutes.", "Of these, the runs added for a study of the band edges with spin–orbit coupling (methods run: r²SCAN, r²SCAN+SOC) used 20 vCPU-minutes.", "A calculation may also rest on runs that weren't added for it."]}}